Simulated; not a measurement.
{"formula": "TiCoZn2", "space_group": "Pmmn", "property": "altermagnetism and spin splitting", "method": {"name": "r²SCAN", "program": "dft", "known_error": "Its classing of a given order agreed with a second analysis for all 137 antiferromagnets in our tests, so it is as sure as the calculated order and structure."}, "notes": ["In the calculated order, spins are opposed in all of the Co–Co pairs at 3.75 Å and in none at 4.25 Å. The real crystal's pattern can be another.", "The remaining notes are on the crystal's structure and ground state.", "r²SCAN puts the magnetic metals Cr, Fe and Co too low in energy beside many of their compounds, so one that has been made can seem unstable, most of all where that element is among its competing phases.", "r²SCAN can give a metal moments that are too large, or that the real one lacks, and can choose the wrong order."], "structure": {"origin_choice": 2, "cell": {"a": 4.247, "b": 5.413, "c": 4.631}, "sites": [["Ti", "2a", 0.25, 0.25, 0.1228], ["Co", "2b", 0.25, 0.75, 0.1618], ["Zn", "4e", 0.25, 0.5057, 0.6481]], "relaxed_in": "r²SCAN", "starting_structure": "a guess, made by putting other elements into a known structure and scaling its cell"}, "values": {"is_altermagnet": false, "largest_spin_moment_within_a_sphere_μB": 1.27}, "ground_state": {"method": "r²SCAN", "program": "dft", "energy_above_hull_meV_per_atom": 56, "magnetic_order": "antiferromagnetic"}, "notes_on_the_results": {"notes": ["It isn't an altermagnet, since a translation takes one spin's atoms to the other's, which makes the two spins' bands the same at every k-point. None of the orders that were searched is one."]}}